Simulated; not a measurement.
{"formula": "PtAs2", "space_group": "Pa-3", "property": "point defect", "of": {"defect": "O on As's site"}, "method": {"name": "r²SCAN supercell at one k-point, searched from several starting structures in PBEsol, corrected for its size, and set against HSE06's band edges", "program": "VASP 6.6.1, with our DFT code for the band edges and the permittivity, and pydefect 0.10.1 for the correction", "known_error": "Twenty donors' levels were 0.15 eV from measured ones on average, but the seven deeper than 0.1 eV were 0.4 off and the worst 1.4; formation energies were 0.5 eV off for Schottky and Frenkel pairs, nearly all in halides, and a like calculation of neutral oxygen vacancies was 0.8 eV off."}, "notes": ["O₂ is taken as no richer than at 1000 K and 1 bar, and all else is at 0 K.", "Only the nearest neighbours are listed, so longer bonds may be left out."], "caution": "Some of these results are doubtful; see the notes after them.", "structure": {"cell": {"a": 6.009}, "sites": [["Pt", "4a", 0, 0, 0], ["As", "8c", 0.384, 0.384, 0.384]], "relaxed_in": "r²SCAN", "starting_structure": "a measured one from the Crystallography Open Database"}, "values": {"host_band_gap_eV": 0.61, "stable_charges": [1, 0], "further_charges_may_be_stable": true, "transition_levels": [{"charges": "+1/0", "above_valence_band_eV": 0.61, "below_conduction_band_eV": 0.0, "kind": "shallow donor"}], "formation_energy_with_fermi_level_at_valence_band_top_eV": {"+1": 1.02, "0": 1.62}, "formation_energy_with_fermi_level_in_mid_gap_eV": 1.32, "growth_for_these_energies": {"favours_the_defect": "most", "chemical_potentials_from_elements_at_0_K_eV": {"O": -1.52, "As": -0.88}, "in_equilibrium_with": ["solid As₂O₃ from the Materials Project", "solid Pt₅As₂ (structure by analogy)"]}}, "ground_state": {"method": "r²SCAN", "program": "our DFT code", "energy_above_hull_meV_per_atom": 0, "magnetic_order": "none"}, "notes_on_the_results": {"notes": ["Charges from +1 to −3 were calculated, in a supercell of 48 atoms whose images lie 10.4 Å apart. There, at one mean-value k-point, away from Γ, VASP relaxed 18 defect structures with PBEsol, and then, with r²SCAN, the best at each charge that the defect held. A relaxation stops, often at its first step in the second functional, once it is predicted to gain under 4 meV more in the first or 8 meV in the second, and that gain is counted. One that runs out of steps may have up to 50 meV left. The size correction (after Kumagai and Oba) uses a static permittivity of 27.", "Aligned by the mean electrostatic potential, HSE06's valence-band top lies 0.13 eV below r²SCAN's, and its conduction-band bottom 0.13 eV above r²SCAN's, whose gap is 0.35 eV with the supercell's settings. These values leave out spin–orbit coupling, which widens the ground state's gap by 0.02 eV. Unless it is said below, a deep level stays put while those edges move, so its depth changes by that edge's shift.", "The level (+1/0) is shallow: no deeper state of its electron was found by a search that began in PBEsol, and a hydrogen-like model with a calculated band mass of 0.18 free-electron masses binds it by under 0.01 eV.", "At a charge of +1, it has 1 As at 1.87 Å and 3 Pt at 2.58 Å, where As had 1 As at 2.42 Å and 3 Pt at 2.51 Å, and lies 0.3 Å off the site.", "This method can miss carriers that trap themselves on low-spin Co in its oxides, so it may miss one on Pt here, and a shallow level may in truth be deep. At a charge of −1 the extra electrons spread widely from each of the search's usual starting structures that settled in PBEsol, whose conduction band lies too low. So four distorted starting structures were relaxed again at a k-point where that band lies 0.11 eV higher. None gave a settled structure with those electrons localised in the gap. A DX centre isn't ruled out.", "With the Fermi level at the valence-band top, the formation energy is 2.45 eV at a charge of −1. By these runs that charge is never stable, and in a larger cell the defect may not keep it.", "The remaining notes are on the crystal's structure and ground state.", "In r²SCAN, a gap as narrow as this crystal's is often half the real one, or less."]}, "run_times": {"this_property": ["Our DFT code, r²SCAN single point (12 atoms, 54 k-points): 7 s on 4 vCPUs (AMD EPYC).", "Our DFT code, HSE06 single point with band energies (12 atoms, 5×5×5 k-mesh, bands at 3 k-points): 2.0 min on 16 vCPUs (AMD EPYC).", "Our DFT code, r²SCAN single point with band energies (12 atoms, 5×5×5 k-mesh, bands at 4 k-points): 7 s on 4 vCPUs (AMD EPYC).", "Our DFT code, r²SCAN DFPT Γ-point phonons, permittivity and Born charges with their ground state (12 atoms, 5×5×5 k-mesh, further k-points of its own for the field's response): 61 s on 16 vCPUs (Intel Xeon).", "pydefect, finite-size charge corrections, 17 runs: 2 to 3 s each on 4 vCPUs (AMD EPYC), summing to 35 s.", "Its runs, timed or not, include those on the perfect crystal, and any on an element, but not those behind its hull of competing phases."]}}